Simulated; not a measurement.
{"material": "monolayer GaTe on Al(100)", "family": "contacts to monolayer semiconductors", "design": {"channel": "GaTe", "contact": "Al", "face": "(100)"}, "system": "monolayer GaTe on Al(100)", "channel": "GaTe", "contact": "Al", "contact_structure": "fcc", "contact_face": "(100)", "method": "One unstrained sheet on a slab of the contact, relaxed in r²SCAN+rVV10 by our DFT code, with 0.1 eV of Gaussian smearing, from a structure that the learned potential PET-MAD had chosen and relaxed. The free sheet's HSE06 band edges, with spin–orbit shifts from r²SCAN in VASP, are placed by the electrostatic potential at the sheet's innermost atoms. The values are the cells' weighted mean.", "check_against_measurements": {"summary": "Against published spectra of 18 monolayers on clean conductors (such as those of Bruix et al.), hole barriers were 0.20 eV off (root mean square, and 0.64 at worst), and the change from one channel to another 0.13 eV off, while three monolayer transistors' electron barriers (Xing et al. and Liu et al.) were 0.16 to 0.63 eV under the calculated ones. The change from one contact to another is much less sure: in those spectra it was 0.23 eV off, no better than predicting no change (0.20), and in devices, mostly of thicker flakes that were calculated as one sheet, it was 0.34 eV off against 0.42, a gain that rests on one laboratory's series, with only 5 of 14 large calculated changes measured at half their size or more. One more measured contact gave no result, as its relaxation didn't settle. A later comparison, with one spectrum each of MoSSe, WSSe, PtTe₂, phosphorene, arsenene and PbI₂ (such as that of Sakano et al.), was worse: their hole barriers were 0.38 eV off (0.73 for phosphorene), and a change of channel 0.41 eV, against 0.73 for predicting none. Beyond those, only the dichalcogenides of Mo and W, PtSe₂, InSe and GaSe were compared. The other properties, the metallic compounds and most of the other contacts weren't.", "properties": {"electron barrier": {"bar": "missed, with an error of 0.23 eV in a change of contact in spectra, against 0.20 for predicting no change, though it met the bar in devices and, over all the spectra, for a change of channel", "least_change_taken_as_resolved": "0.45 eV"}, "hole barrier": {"bar": "missed, with an error of 0.23 eV in a change of contact in spectra, against 0.20 for predicting no change, though it met the bar in devices and, over all the spectra, for a change of channel", "least_change_taken_as_resolved": "0.45 eV"}}, "failed": {"a barrier's change between two contacts, against spectra": "an error in a change of 0.23 eV, against a bar of 0.40 and 0.20 for predicting no change, though it beat that against devices"}}, "limits": "This is an ideal, clean and static contact to an undoped sheet, unlike a metal that is evaporated straight onto one. The free sheet's edges are moved rigidly, which leaves out the contact's screening of the gap and the mixing of their states. Barriers read from transistors can be far lower. Only pure Fe, Co and Ni have spin, and no charge density wave is looked for, though a contact's free top layer can relax into one. The sheet can shift one thin slab's work function by up to about 0.3 eV.", "definitions": "The electron barrier is the sheet's conduction edge less the Fermi level, and the hole barrier the Fermi level less its valence edge. The spacing is between the two facing planes of atoms. The work of separation parts the two without letting either relax.", "free_sheet": {"structure": "GaSe type", "lattice_A": [4.064, 4.064], "ionisation_energy_eV": 5.626, "electron_affinity_eV": 3.504}, "values": {"electron_barrier_eV": 0.776, "hole_barrier_eV": 1.347, "work_function_of_slab_underside_eV": 4.401, "vacuum_level_change_on_adding_sheet_eV": -0.116, "rigid_work_of_separation_J_per_m2": 0.296, "spacing_between_outer_planes_A": 3.513}, "cells": [{"contact_thickness": "5 planes", "contact_strains": [0.0189, -0.0196], "area_A2": 71.51, "weight": 0.5, "values": {"electron_barrier_eV": 0.819, "hole_barrier_eV": 1.304, "work_function_of_slab_underside_eV": 4.446, "vacuum_level_change_on_adding_sheet_eV": -0.119, "rigid_work_of_separation_J_per_m2": 0.291, "spacing_between_outer_planes_A": 3.532}, "largest_force_eV_per_A": 0.01, "structure_from_learned_potential": {"cell_A": [[4.064, 0.0, 0.0], [-2.032, 17.597, 0.0], [0.0, 0.0, 30.335]], "symbols": ["Ga", "Ga", "Te", "Te", "Ga", "Ga", "Te", "Te", "Ga", "Ga", "Te", "Te", "Ga", "Ga", "Te", "Te", "Ga", "Ga", "Te", "Te", "Al", "Al", "Al", "Al", "Al", "Al", "Al", "Al", "Al", "Al", "Al", "Al", "Al", "Al", "Al", "Al", "Al", "Al", "Al", "Al", "Al", "Al", "Al", "Al", "Al", "Al", "Al", "Al", "Al", "Al", "Al", "Al", "Al", "Al", "Al", "Al", "Al", "Al", "Al", "Al", "Al", "Al", "Al", "Al", "Al"], "positions_A": [[0.991, 12.841, 22.065], [0.993, 12.838, 19.637], [0.981, 15.189, 23.332], [0.973, 15.182, 18.337], [3.012, 16.36, 22.06], [3.01, 16.36, 19.63], [3.024, 18.707, 23.327], [3.031, 18.702, 18.33], [0.992, 19.879, 22.056], [0.996, 19.878, 19.626], [0.984, 22.224, 23.329], [0.986, 22.225, 18.332], [3.015, 23.398, 22.059], [3.011, 23.396, 19.63], [3.018, 25.742, 23.334], [3.012, 25.742, 18.34], [0.986, 26.917, 22.066], [0.987, 26.916, 19.636], [0.991, 29.264, 23.335], [1.005, 29.259, 18.341], [2.056, 1.962, 15.153], [-0.023, -0.014, 15.147], [2.02, 5.872, 15.138], [0.034, 3.897, 15.167], [2.032, 9.775, 15.125], [-0.038, 7.81, 15.187], [2.043, 13.68, 15.128], [0.036, 11.732, 15.179], [-0.032, 15.649, 15.178], [0.0, 1.955, 13.117], [0.0, 17.597, 13.117], [0.0, 5.866, 13.117], [2.032, 3.91, 13.117], [0.0, 9.776, 13.117], [2.032, 7.821, 13.117], [0.0, 13.686, 13.117], [2.032, 11.731, 13.117], [2.032, 15.642, 13.117], [2.032, 1.955, 11.08], [0.0, 0.0, 11.08], [2.032, 5.866, 11.08], [0.0, 3.91, 11.08], [2.032, 9.776, 11.08], [0.0, 7.821, 11.08], [2.032, 13.686, 11.08], [0.0, 11.731, 11.08], [0.0, 15.642, 11.08], [0.0, 1.955, 9.036], [0.0, 17.597, 9.036], [0.0, 5.866, 9.036], [2.032, 3.91, 9.036], [0.0, 9.776, 9.036], [2.032, 7.821, 9.036], [0.0, 13.686, 9.036], [2.032, 11.731, 9.036], [2.032, 15.642, 9.036], [2.032, 1.955, 7.0], [-2.032, 17.597, 7.0], [2.032, 5.866, 7.0], [0.0, 3.91, 7.0], [2.032, 9.776, 7.0], [0.0, 7.821, 7.0], [2.032, 13.686, 7.0], [0.0, 11.731, 7.0], [0.0, 15.642, 7.0]]}, "structure_after_dft": {"cell_A": [[4.064, 0.0, 0.0], [-2.032, 17.597, 0.0], [0.0, 0.0, 30.335]], "symbols": ["Ga", "Ga", "Te", "Te", "Ga", "Ga", "Te", "Te", "Ga", "Ga", "Te", "Te", "Ga", "Ga", "Te", "Te", "Ga", "Ga", "Te", "Te", "Al", "Al", "Al", "Al", "Al", "Al", "Al", "Al", "Al", "Al", "Al", "Al", "Al", "Al", "Al", "Al", "Al", "Al", "Al", "Al", "Al", "Al", "Al", "Al", "Al", "Al", "Al", "Al", "Al", "Al", "Al", "Al", "Al", "Al", "Al", "Al", "Al", "Al", "Al", "Al", "Al", "Al", "Al", "Al", "Al"], "positions_A": [[0.979, 12.831, 22.274], [0.98, 12.839, 19.845], [0.98, 15.176, 23.536], [0.979, 15.186, 18.577], [3.012, 16.35, 22.277], [3.013, 16.359, 19.848], [3.013, 18.696, 23.539], [3.014, 18.704, 18.58], [0.981, 19.87, 22.28], [0.982, 19.877, 19.85], [0.978, 22.217, 23.539], [0.982, 22.221, 18.579], [3.01, 23.389, 22.277], [3.012, 23.395, 19.848], [3.013, 25.736, 23.536], [3.01, 25.74, 18.577], [0.981, 26.908, 22.274], [0.982, 26.916, 19.845], [0.979, 29.255, 23.535], [0.983, 29.262, 18.575], [2.05, 1.964, 15.043], [-0.012, -0.008, 15.042], [2.02, 5.873, 15.04], [0.018, 3.903, 15.049], [2.037, 9.778, 15.035], [-0.021, 7.816, 15.056], [2.037, 13.683, 15.039], [0.023, 11.732, 15.055], [-0.021, 15.647, 15.052], [0.0, 1.955, 13.009], [0.0, 17.597, 13.009], [0.0, 5.866, 13.009], [2.032, 3.91, 13.009], [0.0, 9.776, 13.009], [2.032, 7.821, 13.009], [0.0, 13.686, 13.009], [2.032, 11.731, 13.009], [2.032, 15.642, 13.009], [2.032, 1.955, 10.974], [0.0, 0.0, 10.974], [2.032, 5.866, 10.974], [0.0, 3.91, 10.974], [2.032, 9.776, 10.974], [0.0, 7.821, 10.974], [2.032, 13.686, 10.974], [0.0, 11.731, 10.974], [0.0, 15.642, 10.974], [0.0, 1.955, 8.942], [0.0, 17.597, 8.942], [0.0, 5.866, 8.942], [2.032, 3.91, 8.942], [0.0, 9.776, 8.942], [2.032, 7.821, 8.942], [0.0, 13.686, 8.942], [2.032, 11.731, 8.942], [2.032, 15.642, 8.942], [2.032, 1.955, 6.912], [-2.032, 17.597, 6.912], [2.032, 5.866, 6.912], [0.0, 3.91, 6.912], [2.032, 9.776, 6.912], [0.0, 7.821, 6.912], [2.032, 13.686, 6.912], [0.0, 11.731, 6.912], [0.0, 15.642, 6.912]]}}, {"contact_thickness": "6 planes", "contact_strains": [0.0189, -0.0196], "area_A2": 71.51, "weight": 0.5, "values": {"electron_barrier_eV": 0.733, "hole_barrier_eV": 1.39, "work_function_of_slab_underside_eV": 4.355, "vacuum_level_change_on_adding_sheet_eV": -0.113, "rigid_work_of_separation_J_per_m2": 0.301, "spacing_between_outer_planes_A": 3.495}, "largest_force_eV_per_A": 0.012, "structure_from_learned_potential": {"cell_A": [[4.064, 0.0, 0.0], [-2.032, 17.597, 0.0], [0.0, 0.0, 32.329]], "symbols": ["Ga", "Ga", "Te", "Te", "Ga", "Ga", "Te", "Te", "Ga", "Ga", "Te", "Te", "Ga", "Ga", "Te", "Te", "Ga", "Ga", "Te", "Te", "Al", "Al", "Al", "Al", "Al", "Al", "Al", "Al", "Al", "Al", "Al", "Al", "Al", "Al", "Al", "Al", "Al", "Al", "Al", "Al", "Al", "Al", "Al", "Al", "Al", "Al", "Al", "Al", "Al", "Al", "Al", "Al", "Al", "Al", "Al", "Al", "Al", "Al", "Al", "Al", "Al", "Al", "Al", "Al", "Al", "Al", "Al", "Al", "Al", "Al", "Al", "Al", "Al", "Al"], "positions_A": [[0.99, 12.844, 24.059], [0.992, 12.841, 21.632], [0.978, 15.192, 25.324], [0.97, 15.184, 20.333], [3.008, 16.363, 24.052], [3.006, 16.363, 21.624], [3.022, 18.71, 25.318], [3.029, 18.705, 20.324], [0.991, 19.882, 24.048], [0.994, 19.881, 21.619], [0.98, 22.227, 25.32], [0.982, 22.228, 20.326], [3.012, 23.401, 24.051], [3.007, 23.398, 21.624], [3.015, 25.745, 25.327], [3.009, 25.746, 20.337], [0.982, 26.92, 24.06], [0.984, 26.918, 21.633], [0.989, 29.267, 25.328], [1.004, 29.262, 20.339], [2.058, 1.966, 17.148], [-0.019, -0.012, 17.142], [2.024, 5.876, 17.134], [0.036, 3.899, 17.16], [2.035, 9.779, 17.121], [-0.034, 7.812, 17.179], [2.046, 13.683, 17.124], [0.038, 11.734, 17.172], [-0.028, 15.652, 17.171], [0.0, 1.955, 15.113], [0.0, 17.597, 15.113], [0.0, 5.866, 15.113], [2.032, 3.91, 15.113], [0.0, 9.776, 15.113], [2.032, 7.821, 15.113], [0.0, 13.686, 15.113], [2.032, 11.731, 15.113], [2.032, 15.642, 15.113], [2.032, 1.955, 13.095], [0.0, 0.0, 13.095], [2.032, 5.866, 13.095], [0.0, 3.91, 13.095], [2.032, 9.776, 13.095], [0.0, 7.821, 13.095], [2.032, 13.686, 13.095], [0.0, 11.731, 13.095], [0.0, 15.642, 13.095], [0.0, 1.955, 11.058], [0.0, 17.597, 11.058], [0.0, 5.866, 11.058], [2.032, 3.91, 11.058], [0.0, 9.776, 11.058], [2.032, 7.821, 11.058], [0.0, 13.686, 11.058], [2.032, 11.731, 11.058], [2.032, 15.642, 11.058], [2.032, 1.955, 9.035], [-2.032, 17.597, 9.035], [2.032, 5.866, 9.035], [0.0, 3.91, 9.035], [2.032, 9.776, 9.035], [0.0, 7.821, 9.035], [2.032, 13.686, 9.035], [0.0, 11.731, 9.035], [0.0, 15.642, 9.035], [0.0, 1.955, 7.0], [2.032, 0.0, 7.0], [0.0, 5.866, 7.0], [2.032, 3.91, 7.0], [0.0, 9.776, 7.0], [2.032, 7.821, 7.0], [0.0, 13.686, 7.0], [2.032, 11.731, 7.0], [2.032, 15.642, 7.0]]}, "structure_after_dft": {"cell_A": [[4.064, 0.0, 0.0], [-2.032, 17.597, 0.0], [0.0, 0.0, 32.329]], "symbols": ["Ga", "Ga", "Te", "Te", "Ga", "Ga", "Te", "Te", "Ga", "Ga", "Te", "Te", "Ga", "Ga", "Te", "Te", "Ga", "Ga", "Te", "Te", "Al", "Al", "Al", "Al", "Al", "Al", "Al", "Al", "Al", "Al", "Al", "Al", "Al", "Al", "Al", "Al", "Al", "Al", "Al", "Al", "Al", "Al", "Al", "Al", "Al", "Al", "Al", "Al", "Al", "Al", "Al", "Al", "Al", "Al", "Al", "Al", "Al", "Al", "Al", "Al", "Al", "Al", "Al", "Al", "Al", "Al", "Al", "Al", "Al", "Al", "Al", "Al", "Al", "Al"], "positions_A": [[0.977, 12.835, 24.236], [0.975, 12.841, 21.806], [0.977, 15.181, 25.498], [0.975, 15.188, 20.537], [3.009, 16.354, 24.238], [3.01, 16.36, 21.808], [3.01, 18.7, 25.5], [3.01, 18.707, 20.54], [0.979, 19.874, 24.241], [0.979, 19.879, 21.811], [0.976, 22.221, 25.5], [0.978, 22.224, 20.538], [3.008, 23.393, 24.239], [3.007, 23.397, 21.808], [3.011, 25.74, 25.497], [3.007, 25.742, 20.536], [0.978, 26.913, 24.236], [0.98, 26.918, 21.805], [0.976, 29.259, 25.496], [0.979, 29.264, 20.535], [2.05, 1.964, 17.04], [-0.013, -0.008, 17.041], [2.02, 5.874, 17.037], [0.019, 3.902, 17.046], [2.036, 9.778, 17.034], [-0.022, 7.816, 17.051], [2.038, 13.683, 17.037], [0.024, 11.731, 17.05], [-0.022, 15.648, 17.048], [0.0, 1.955, 15.026], [0.0, 17.597, 15.026], [0.0, 5.866, 15.026], [2.032, 3.91, 15.026], [0.0, 9.776, 15.026], [2.032, 7.821, 15.026], [0.0, 13.686, 15.026], [2.032, 11.731, 15.026], [2.032, 15.642, 15.026], [2.032, 1.955, 13.007], [0.0, 0.0, 13.007], [2.032, 5.866, 13.007], [0.0, 3.91, 13.007], [2.032, 9.776, 13.007], [0.0, 7.821, 13.007], [2.032, 13.686, 13.007], [0.0, 11.731, 13.007], [0.0, 15.642, 13.007], [0.0, 1.955, 10.994], [0.0, 17.597, 10.994], [0.0, 5.866, 10.994], [2.032, 3.91, 10.994], [0.0, 9.776, 10.994], [2.032, 7.821, 10.994], [0.0, 13.686, 10.994], [2.032, 11.731, 10.994], [2.032, 15.642, 10.994], [2.032, 1.955, 8.981], [-2.032, 17.597, 8.981], [2.032, 5.866, 8.981], [0.0, 3.91, 8.981], [2.032, 9.776, 8.981], [0.0, 7.821, 8.981], [2.032, 13.686, 8.981], [0.0, 11.731, 8.981], [0.0, 15.642, 8.981], [0.0, 1.955, 6.971], [2.032, 0.0, 6.971], [0.0, 5.866, 6.971], [2.032, 3.91, 6.971], [0.0, 9.776, 6.971], [2.032, 7.821, 6.971], [0.0, 13.686, 6.971], [2.032, 11.731, 6.971], [2.032, 15.642, 6.971]]}}], "run_times": ["starting structure from the learned potential PET-MAD, 2 runs (65 to 74 atoms): 29 to 32 s each on 16 vCPUs (AMD EPYC).", "r²SCAN+rVV10 relaxation in our DFT code, 2 runs (65 to 74 atoms): 271 to 430 s each on 16 vCPUs (AMD EPYC).", "r²SCAN+rVV10 single point in our DFT code (65 atoms): 74 s on 16 vCPUs (AMD EPYC).", "r²SCAN+rVV10 single points on the whole and its two parts in our DFT code, 2 runs (65 to 74 atoms): 120 to 528 s each on 16 vCPUs (AMD EPYC, Intel Xeon).", "r²SCAN+rVV10 single point in our DFT code (74 atoms): 45 s on 60 vCPUs (AMD EPYC)."]}